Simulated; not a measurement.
{"formula": "Mg2GaSbN4", "space_group": "Pmn2_1", "property": "point defect", "of": {"defect": "C on N's site", "site": ["N", "4b", 0.2482, 0.1757, 0.6063]}, "method": {"name": "r²SCAN supercell at one k-point, searched from several starting structures in PBEsol, corrected for its size, and set against HSE06's band edges", "program": "VASP 6.6.1, with our DFT code for the band edges and the permittivity, and pydefect 0.10.1 for the correction", "known_error": "Twenty-four acceptors' levels were 0.26 eV from measured ones on average, and mostly too deep; formation energies were 0.5 eV off for Schottky and Frenkel pairs, nearly all in halides, and a like calculation of neutral oxygen vacancies was 0.8 eV off."}, "notes": ["The remaining notes are on the crystal's structure and ground state.", "The gap in r²SCAN is typically 20 to 30% too narrow, by our tests."], "caution": "Some of these results are doubtful; see the notes after them.", "structure": {"cell": {"a": 6.55, "b": 5.872, "c": 5.34}, "sites": [["Mg", "4b", 0.2497, 0.1658, 0], ["Ga", "2a", 0, 0.3377, 0.4949], ["Sb", "2a", 0, 0.6579, 0.9945], ["N", "2a", 0, 0.3436, 0.1298], ["N", "2a", 0, 0.6499, 0.6212], ["N", "4b", 0.2482, 0.1757, 0.6063]], "relaxed_in": "r²SCAN", "starting_structure": "a calculated one from the Alexandria database"}, "values": {"host_band_gap_eV": 2.64, "stable_charges": null, "transition_levels": [{"charges": "+2/+1", "above_valence_band_eV": null, "below_conduction_band_eV": null}, {"charges": "+1/0", "above_valence_band_eV": null, "below_conduction_band_eV": null}, {"charges": "0/-1", "above_valence_band_eV": 1.81, "below_conduction_band_eV": 0.83}], "formation_energy_with_fermi_level_at_valence_band_top_eV": {"+3": 4.03, "+2": 3.74, "+1": null, "0": 4.85, "-1": 6.66}, "formation_energy_with_fermi_level_in_mid_gap_eV": 4.85, "growth_for_these_energies": {"chemical_potentials_from_elements_at_0_K_eV": {"C": -1.39, "N": -0.07}, "in_equilibrium_with": ["elemental Sb", "solid Mg₂SbN₃ from the Materials Project", "solid Mg₃N₂ from the Materials Project", "solid MgCN₂ from the Materials Project"]}, "unpaired_electrons": {"+2": 1, "+1": 0, "0": 1, "-1": 0}, "capture_of_a_carrier": {"charge_before": -1, "captures": "hole", "zero_phonon_line_eV": 1.81, "relaxation_energy_eV": 0.5, "mean_phonon_energy_meV": 56, "huang_rhys_factor": 8.8, "classical_barrier_to_nonradiative_capture_eV": 0.87, "emission_peak_if_radiative_eV": 1.32, "emission_width_at_300_K_eV": 0.44}}, "ground_state": {"method": "r²SCAN", "program": "our DFT code", "energy_above_hull_meV_per_atom": 0, "magnetic_order": "none"}, "notes_on_the_results": {"notes": ["Charges from +3 to −1 were calculated, in a supercell of 64 atoms whose images lie 10.3 Å apart. There, at one mean-value k-point, away from Γ, VASP relaxed 18 defect structures with PBEsol, and then, with r²SCAN, the best at each charge that the defect held. A relaxation stops, often at its first step in the second functional, once it is predicted to gain under 4 meV more in the first or 8 meV in the second, and that gain is counted. One that runs out of steps may have up to 50 meV left. The size correction (after Kumagai and Oba) uses a static permittivity of 7.9 to 9.8 by axis. Of three sites it is on the one that is lowest at a charge of −1, by 0.19 and 0.23 eV in PBEsol. Its other charges were started only there, and on another site its levels may differ.", "Aligned by the mean electrostatic potential, HSE06's valence-band top lies 0.58 eV below r²SCAN's, and its conduction-band bottom 0.20 eV above r²SCAN's, whose gap is 1.86 eV with the supercell's settings. These values leave out spin–orbit coupling, which hardly changes the ground state's gap. Unless it is said below, a deep level stays put while those edges move, so its depth changes by that edge's shift.", "At a charge of −1, it has 1 Ga at 1.95 Å, 1 Sb at 2.02 Å and 2 Mg at 2.09 to 2.13 Å, where N had 1 Ga at 1.98 Å, 1 Sb at 2.01 Å and 2 Mg at 2.09 Å. At a charge of 0, with one unpaired electron and 61% of the atoms' spin on one C, it has 1 Ga at 1.99 Å, 1 Sb at 2.07 Å and 2 Mg at 2.15 to 2.23 Å, where N had 1 Ga at 1.98 Å, 1 Sb at 2.01 Å and 2 Mg at 2.09 Å. At a charge of +2, with one unpaired electron and 37% of the atoms' spin on one C, it has 1 N at 1.23 Å and 1 Ga at 1.98 Å, where N had 1 Ga at 1.98 Å, 1 Sb at 2.01 Å and 2 Mg at 2.09 Å (of which 2 Mg are now 2.94 to 4.48 Å away and 1 Sb is now 3.20 Å away), and lies 2.2 Å off the site, and one Ga atom has moved 0.7 Å off its site.", "At a charge of +3 it or the atoms near it can rearrange, but the best such structure that was found misses being stable by 0.29 eV where it comes nearest: it has 1 N at 1.20 Å and 1 Ga at 2.14 Å, where N had 1 Ga at 1.98 Å, 1 Sb at 2.01 Å and 2 Mg at 2.09 Å (of which 2 Mg are now 2.42 to 3.74 Å away and 1 Sb is now 2.65 Å away), and lies 1.2 Å off the site, and one Ga atom has moved 1.1 Å off its site.", "By these energies the crystal can't form from N₂ at 1000 K and 1 bar (−1.03 eV for N), so the growth that needs the least of that gas is taken, whether or not it is the best.", "At a charge of −1 the defect can capture a hole from the valence-band top, which frees 1.81 eV. The atoms then move, by 1.5 amu^½ Å in mass-weighted distance, and give 0.50 eV to phonons, so the emission peaks at 1.32 eV. Of that relaxation, 0.17 eV is the correction for the cell's size, mostly for the ions' polarisation beyond it. The motion and its forces are only those within the cell. By the forces that set off that motion, the phonons' mean energy is 56 meV, and so the Huang–Rhys factor is 8.8. That makes the band 0.39 eV wide at half its height in the cold, and 0.44 eV at 300 K. The two states' parabolas cross 0.87 eV up, which is the classical barrier to capture without light. Any error in HSE06's gap passes into these energies. Stiff modes rule the phonons' mean energy, so the Huang–Rhys factor is a lower bound. The hole is taken from its band's edge, though by this method it first traps itself in this crystal, by perhaps 0.15 eV, which would lower the zero-phonon line by as much. In our tests in GaN, this method's emission peaks were 0.15 to 0.9 eV too low.", "The closed shell at a charge of +1 came out unstable beside a stable open one, from whose structure it wasn't started. So a lower form or spin of it may have been missed, and its energy and levels aren't settled.", "These numbers aren't settled, and are only for information. The charges that came out stable are +2, 0 and −1. With the Fermi level at the valence-band top, the formation energy came out at 4.83 eV at a charge of +1. Counted from the valence-band top, the runs put the level (+2/0) at 0.55 eV.", "The size correction reaches 1.9 eV, so the energy at a charge of +3 is less sure. Its structure at a charge of +1 isn't described here, and may differ by bonds that are broken or made. At a charge of +2 it has moved so far that it is really an interstitial beside a vacancy. Only the nearest neighbours are listed, so longer bonds may be left out. HSE06 often makes so wide a gap too narrow, by a few tenths of an eV or, in the widest, by over 2 eV, so levels may lie further from one edge or both than is given, and one just inside the true gap may be missed. The edges' error also passes into the formation energies of charged states, and of those with a shallow or localised carrier."]}, "run_times": {"this_property": ["Our DFT code, r²SCAN single point (16 atoms, 48 k-points): 5 s on 4 vCPUs (AMD EPYC 9R45).", "Our DFT code, HSE06 single point with band energies (16 atoms, 54 k-points, bands at 2 k-points): 60 s on 16 vCPUs (AMD EPYC).", "Our DFT code, r²SCAN single point with band energies (16 atoms, 108 k-points, bands at 4 k-points): 16 s on 4 vCPUs (AMD EPYC).", "Our DFT code, r²SCAN DFPT Γ-point phonons, permittivity and Born charges with their ground state (16 atoms, 72 k-points, 336-point k-mesh for the density and further k-points of its own for the field's response): 1.8 min on 16 vCPUs (AMD EPYC).", "pydefect, finite-size charge corrections, 20 runs: 2 to 4 s each on 4 vCPUs (Intel Xeon), summing to 45 s.", "Its runs, timed or not, include those on the perfect crystal, and any on an element, but not those behind its hull of competing phases."]}}